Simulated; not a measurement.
{"formula": "C12N2Br2F8", "space_group": "P2_1/c", "property": "relaxed structure and formation energy", "method": {"name": "r²SCAN+rVV10", "program": "dft", "known_error": "On crystals of molecules or chains in our tests, it missed measured formation enthalpies by 0.07 eV per atom and volumes by 3% on average; but in 131 F-rich crystals, r²SCAN+rVV10, mostly without a U, made every volume smaller than the measured one, by 6% on average. Its competing phases and elements may have used any of our builds. Put on one zero, their energies agreed within 0.13 meV per atom in nine of ten, but about one magnetic run in fifty ended in another state."}, "notes": ["A learned potential took the relaxation's first steps, and DFT finished it. No distortion of lower symmetry was looked for, except any that an order of spins or orbitals brings, so the crystal may be unstable against one.", "The hull is built from a list of measured and predicted phases of these elements, in the same method. Most of those were relaxed by a learned potential and then loosely by DFT, which in a few left the potential's cell as it was.", "The cohesive energy is relative to free atoms, and not to free molecules.", "A label such as C1 counts that element's sites, in the structure's order.", "Another structure of this formula may hold other molecules, as an isomer does, and then isn't a form of the same compound.", "In a crystal of molecules, the gap in r²SCAN+rVV10 was typically 35 to 45% narrower than by G₀W₀ in our tests."], "structure": {"cell": {"a": 10.051, "b": 7.543, "c": 8.601, "beta": 106.94}, "sites": [["C", "4e", 0.1179, 0.0269, 0.1944], ["C", "4e", 0.1593, 0.64, 0.7655], ["C", "4e", 0.1751, 0.176, 0.2882], ["C", "4e", 0.2513, 0.6544, 0.9198], ["C", "4e", 0.2686, 0.1611, 0.4409], ["C", "4e", 0.3081, 0.5046, 0.0088], ["N", "4e", 0.0271, 0.0663, 0.0428], ["Br", "4e", 0.4369, 0.5265, 0.2132], ["F", "4e", 0.1117, 0.7104, 0.188], ["F", "4e", 0.1389, 0.1625, 0.7295], ["F", "4e", 0.286, 0.6848, 0.4826], ["F", "4e", 0.3209, 0.192, 0.0219]], "relaxed_in": "r²SCAN+rVV10", "before_relaxation": {"source": "a measured one from the Crystallography Open Database", "space_group": "P2_1/c", "cell": {"a": 10.25, "b": 7.636, "c": 8.742, "beta": 108.01}, "sites": [["C", "4e", 0.1191, 0.0264, 0.1944], ["C", "4e", 0.1606, 0.6375, 0.765], ["C", "4e", 0.1761, 0.1735, 0.2871], ["C", "4e", 0.2527, 0.6513, 0.918], ["C", "4e", 0.2693, 0.1592, 0.4386], ["C", "4e", 0.3091, 0.5041, 0.0064], ["N", "4e", 0.027, 0.0658, 0.0412], ["Br", "4e", 0.4378, 0.5252, 0.2106], ["F", "4e", 0.1122, 0.7135, 0.1873], ["F", "4e", 0.1395, 0.166, 0.7272], ["F", "4e", 0.2881, 0.6885, 0.4803], ["F", "4e", 0.3212, 0.1945, 0.0199]]}}, "values": {"formation_energy_eV_per_atom": -0.497, "energy_above_hull_meV_per_atom": 355, "cohesive_energy_eV_per_atom": 5.17, "band_gap_eV": 2.03, "gap_is_direct": false, "least_direct_gap_eV": 2.05, "density_g_per_cm3": 2.58, "volume_Å3_per_atom": 12.99, "magnetic_order": "none", "dimensions_of_bonding": 0, "is_polar": false, "nearest_neighbours_Å": {"N–N": 1.27, "C–F": 1.33, "C–C": 1.38, "C–N": 1.39, "C–Br": 1.86}, "neighbours": {"C1": "1 N at 1.39 Å and 2 C at 1.41 Å", "C2, C3, C4 and C5": "1 F at 1.33 Å and 2 C at 1.38 to 1.41 Å", "C6": "2 C at 1.39 Å (119° apart) and 1 Br at 1.86 Å", "N": "1 N at 1.27 Å and 1 C at 1.39 Å (N–N–C 115°)", "Br": "1 C at 1.86 Å", "F1, F2, F3 and F4": "1 C at 1.33 Å"}, "lowest_mixture_of_other_formulas": [{"formula": "CF4", "space_group": "C2/c", "share_of_atoms": 0.417, "formation_energy_eV_per_atom": -2.036, "structure_is_from": "the Materials Project"}, {"formula": "C", "share_of_atoms": 0.417}, {"formula": "N2", "space_group": "P4_2/mnm", "share_of_atoms": 0.083, "formation_energy_eV_per_atom": -0.047, "structure_is_from": "the Materials Project"}, {"formula": "Br2", "share_of_atoms": 0.083}], "energy_above_that_mixture_meV_per_atom": 355}, "measured": ["Measured at 100 K: a = 10.250 Å, b = 7.636 Å, c = 8.742 Å and β = 108.01° (Bushuyev et al., Journal of the American Chemical Society, 2013; COD 4120385). The relaxed volume is 4.1% smaller. In the measured cell, the relaxed fractional coordinates put every atom within 0.05 Å of its measured place.", "Measured: volume 13.56 Å³/atom (100 K, diffraction)."], "notes_on_the_results": {"notes": ["The strongest bonds, judged by their lengths, form separate C₁₂N₂Br₂F₈ groups, and the shortest contact between those is F–F at 2.84 Å.", "The formation energy is relative to graphite, N₂ molecules, solid Br₂ and F₂ molecules.", "Another structure of this formula, in space group C2/c, lies 23 meV per atom above the crystal.", "No moments survive from a start with parallel spins.", "The band gap is indirect, from the zone-boundary point k = (0.5, 0.5, 0) to Γ. The least direct gap lies at Γ. Here k is in the reciprocal axes of the conventional cell."]}, "run_times": {"relaxation_and_ground_state": ["The learned potential PET-MAD, first guess at the structure, which DFT may not use (48 atoms): 32 s on 4 vCPUs (AMD EPYC).", "r²SCAN+rVV10 single point (48 atoms, 18 k-points, spin-polarised): 7 s on 16 vCPUs (AMD EPYC).", "r²SCAN+rVV10 relaxation, 2 runs (48 atoms): 40 s (72 k-points, 2 steps) and 44 s (18 k-points, 10 steps) on 16 vCPUs (Intel Xeon).", "r²SCAN+rVV10 single point with band energies, 2 runs (48 atoms, 18 k-points): 20 s (bands at 18 k-points) and 39 s (bands at 69 k-points) on 16 vCPUs (Intel Xeon).", "Together these used 42 vCPU-minutes."]}}